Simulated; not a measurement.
{"film": "amorphous Ga–Zn oxide (Ga:Zn = 1:1)", "defect": "one H in an oxygen vacancy", "method": "Plane-wave PAW DFT in VASP 6.6.1, with the potentials In_d, Ga_d_GW, Zn, O and H, at 450 eV, in a periodic amorphous cell of about 72 metal atoms, made self-consistent at the one k-point (¼, ¼, ¼). Each run begins with a rough one in PBEsol, which in a charged cell gives a BRMIX warning, as it starts from neutral atoms. Every run is a single point at a structure that r²SCAN relaxed in our DFT code, in a cell that a learned potential had quenched. A defect's structure is a minimum from a search about one site. It needn't be the lowest there, nor its charge the stable one. The cell has one defect for about 100 O, and a uniform background cancels any charge. Its O are matched to the perfect film's by the least movement, which also names any vacant site, and a distance from the defect is from the nearest of that site and its H. r²SCAN and LAK are meta-GGAs, and HSE06 is a screened hybrid. A quadrupole coupling, as NMR sees it, is C_Q = eQV_zz/h, where V_zz is the largest principal value in size of the electric field gradient at the nucleus, with the atoms at rest and no spin. η is that tensor's asymmetry, from 0 to 1, and near 1 the sign of C_Q means little. Q is 2.85783 for ²H, −25.58 for ¹⁷O, 772 for ¹¹⁵In, 107 for ⁷¹Ga and 122 for ⁶⁷Zn, in mb (Pyykkö, Mol. Phys. 116, 1328, 2018), the last good to 8%. The cores are frozen, so their polarisation is left out. The atoms described are any H, any hydroxyl's O, the nearest metal to any H on metal and, where electrons are trapped, the nearby metal or pair of metals whose spheres gain most s electrons in r²SCAN. Beside an H, those must also match the metals that hold the electrons in our DFT code. If that leaves no O or no metal, the most changed one is added, which is that within 4 Å whose 1s level the defect moves most, up or down. In, Ga and Zn count as bonded to O within 2.65, 2.35 and 2.5 Å, and to H within 2.45, 2.2 and 2.25, and H to O within 1.3.", "film's_making": "The film is modelled by 8 cubic, periodic and stoichiometric cells of 162 atoms, with no surface and no hydrogen of their own. A learned potential cooled each from a melt, at 10 K/ps from 1,900 to 700 K, at no pressure. r²SCAN relaxed the cells to zero pressure, though a cube keeps a shear stress of about 1 GPa, and aged them: it put a vacancy (neutral, and +2) or a proton at each O, or a hydride beside each metal atom, relaxed, undid that and relaxed again, and kept any form that was over 0.04 eV lower with no O–O or metal–metal bond. A wider search can still find lower ones. A sputtered or ALD film isn't made so, and its structure may differ.", "known_errors": "Against PySCF's r²SCAN with all electrons in 11 small molecules, the gradients at In, Ga and Zn were on average 10 to 12% too small with the usual potentials, and 2 to 4% with semicore ones, which free the next s and p shells. With either they were about 4% too small at O, and 3% too large at H. In four cells of amorphous InGaZnO₄, semicore potentials raised In's by 10%, Ga's by 9% and Zn's by 4%. No value here is corrected for that. In five defects' cells with the usual potentials, a cutoff of 600 eV or four k-points moved an element's in r²SCAN by under 1% on average. No larger cell was tried, and no second code has repeated a film.", "lab_check": "Against seven measured couplings of Zn, Ga and O in crystalline oxides and hydroxides, r²SCAN's median miss was 20%, which misses our bar of 15%, LAK's 20% and HSE06's 18%. r²SCAN's were 20 to 26% too small at three Ga, 43% at the one Zn, and up to 17% too large at three O. With semicore potentials, which we tried afterwards, its median miss was 18%. We found none at In or H, or in a film.", "series": "Quadrupole couplings: single H atoms in oxygen vacancies in amorphous Ga–Zn oxide (Ga:Zn = 1:1)", "cell": {"name": "cell 5, site 79", "atoms_with_no_defect": "Ga36 Zn36 O90", "side_Å": 12.7, "film's_density_g/cm³": 5.17}, "charge": "−1", "hydrogen_is": "H on metal", "metals_about_the_vacant_site_in_the_perfect_film": "Ga3", "atoms_within_4_Å_of_the_defect_or_described_below,_by_their_numbers_in_this_cell,_xyz_in_Å": "the vacant site: -2.54 2.07 2.04; H 161: 0.00 0.00 0.00; Ga 32: -2.22 1.39 0.93; Ga 15: 0.73 -0.31 -1.31; Ga 30: -3.03 3.40 2.63; Zn 67: -3.64 0.94 2.98; O 144: -0.46 1.46 1.53; O 83: -2.46 -0.61 2.36; O 140: -2.24 2.40 -0.64; O 81: 0.78 -2.17 -1.52; O 137: -3.38 4.61 1.26; O 77: -1.67 4.15 3.69; Ga 10: 0.66 2.68 0.61; O 124: -0.17 0.38 -2.82; O 159: 2.46 0.36 -1.44; O 85: -3.30 0.04 0.03; O 109: -4.27 3.54 4.04; Zn 57: 1.61 -2.66 0.15; O 125: 0.61 2.90 -1.23; Zn 64: 0.17 0.88 3.32; Zn 61: -0.99 2.25 -2.10; O 113: 2.84 -1.34 0.88; Zn 47: -3.65 3.82 -0.50; Zn 41: 3.23 0.54 0.45; O 132: -5.51 0.63 2.72; O 129: 2.40 2.24 0.96; O 145: -0.80 1.44 4.93; O 78: -3.33 0.06 4.71; O 115: 0.13 4.31 1.35; Ga 33: 0.08 4.19 3.18; O 148: 0.26 -3.29 1.42; Ga 22: -3.52 -1.48 1.12; O 76: -4.97 2.40 -0.87; O 142: -2.56 -2.84 0.35; Zn 45: -1.91 -0.27 -3.36; Zn 46: -0.70 -3.04 -2.41; Ga 13: -4.23 0.83 -1.36; O 93: 1.08 2.68 3.63", "about_this_form": ["Its H is bonded as at charge +1, and metals nearby trap the two further electrons. Except in Ga-rich films with no In, such forms nearly always lie over their site's form at +1 in HSE06, even with the Fermi level at the conduction edge."], "nuclei": [{"nucleus": "²H of atom 161", "is": "an H on metal", "neighbours_(and_how_many_O_each_metal_has)": "Ga at 1.53 Å (3 O); nearest O at 2.16 and 2.76 Å", "C_Q_MHz": {"r²SCAN": 0.079, "LAK": 0.082, "HSE06": 0.079}, "η": {"r²SCAN": 0.03, "LAK": 0.03, "HSE06": 0.03}}, {"nucleus": "¹⁷O of atom 144", "is": "the most changed O within 4 Å", "neighbours_(and_how_many_O_each_metal_has)": "Ga at 1.86 Å (3 O), Ga at 1.89 Å (4 O), Zn at 1.99 Å (4 O); H at 2.16 Å", "from_the_defect_Å": 2.16, "in_the_perfect_film": "Ga at 1.88 Å (4 O), Ga at 1.88 Å (4 O), Ga at 1.97 Å (5 O)", "moved_from_there_Å": 1.29, "in_the_perfect_film_in_r²SCAN": {"C_Q_MHz": 5.87, "η": 0.22}, "C_Q_MHz": {"r²SCAN": 6.35, "LAK": 6.13, "HSE06": 6.5}, "η": {"r²SCAN": 0.11, "LAK": 0.1, "HSE06": 0.13}}, {"nucleus": "⁷¹Ga of atom 15", "is": "the nearest metal to an H on metal", "neighbours": "O at 1.86, 1.87 and 1.89 Å; H at 1.53 Å; nearest metal Zn at 2.90 Å", "from_the_defect_Å": 1.53, "in_the_perfect_film": "O at 1.82, 1.84, 1.86 and 1.88 Å; nearest metal Zn at 3.00 Å", "moved_from_there_Å": 0.53, "s_electrons_gained_in_r²SCAN": 0.09, "in_the_perfect_film_in_r²SCAN": {"C_Q_MHz": -9.1, "η": 0.53}, "C_Q_MHz": {"r²SCAN": -27.1, "LAK": -27.1, "HSE06": -27.6}, "η": {"r²SCAN": 0.37, "LAK": 0.37, "HSE06": 0.37}}], "other_atoms_within_4_Å": {"columns": "the atom (and its neighbours), its distance from the defect in Å, C_Q in MHz in the perfect film in r²SCAN, the same here in r²SCAN, LAK and HSE06, and η here in r²SCAN", "rows": ["Ga 32 (3 O, was 4 O) 1.34 10.9 18.4 18.2 18.9 0.67", "Ga 30 (3 O, was 4 O) 1.54 -11.1 10.2 10.7 10.8 0.38", "Zn 67 (3 O, was 4 O) 1.84 26.1 22.3 23.1 23.1 0.23", "O 83 (Ga2Zn) 2.70 -2.99 2.87 2.63 3.01 0.54", "O 140 (GaZn2) 2.71 2.80 4.70 4.49 4.80 0.37", "O 81 (GaZn3, was GaZn2) 2.76 5.27 4.23 4.00 4.36 0.30", "O 137 (Ga2Zn) 2.79 5.36 5.23 4.74 5.45 0.56", "O 77 (Ga2Zn) 2.79 4.66 4.83 4.50 5.03 0.43", "Ga 10 (4 O, was 5 O) 2.83 12.6 12.7 12.6 13.0 0.54", "O 124 (GaZn3) 2.85 3.78 2.92 2.69 3.05 0.42", "O 159 (Ga2Zn) 2.87 5.80 -5.15 -4.95 -5.34 0.83", "O 85 (Ga3) 2.96 5.17 5.12 4.72 5.35 0.13", "O 109 (GaZn3, was GaZn2) 3.03 4.52 4.08 3.84 4.19 0.63", "Zn 57 (4 O) 3.11 13.4 20.4 20.8 20.8 0.38", "O 125 (Ga2Zn) 3.21 5.53 5.77 5.44 5.90 0.52", "Zn 64 (4 O) 3.22 32.4 -13.0 -13.2 -13.5 0.85", "Zn 61 (4 O) 3.24 22.7 23.7 24.1 24.2 0.55", "O 113 (GaZn2) 3.26 5.03 5.62 5.23 5.81 0.07", "Zn 47 (4 O) 3.28 23.9 24.7 25.1 25.0 0.08", "Zn 41 (4 O) 3.30 -22.7 16.1 16.4 16.7 0.64", "O 132 (GaZn2) 3.37 4.91 4.81 4.46 4.98 0.37", "O 129 (GaZn2) 3.42 -4.35 3.83 3.54 4.01 0.51", "O 145 (GaZn2) 3.44 4.70 5.06 4.78 5.17 0.58", "O 78 (Ga2Zn) 3.44 4.33 3.94 3.70 4.09 0.21", "O 115 (Ga2Zn) 3.54 4.89 5.65 5.24 5.85 0.27", "Ga 33 (4 O) 3.55 22.9 16.3 16.2 16.9 0.22", "O 148 (Ga2Zn) 3.60 5.30 5.50 5.10 5.71 0.70", "Ga 22 (4 O) 3.80 16.9 18.4 18.4 19.2 0.45", "O 76 (GaZn2) 3.81 4.24 4.39 4.07 4.53 0.69", "O 142 (Ga2Zn) 3.84 4.33 4.92 4.57 5.11 0.43", "Zn 45 (4 O) 3.88 26.8 22.7 23.2 23.1 0.50", "Zn 46 (4 O, was 3 O) 3.94 52.4 31.7 32.2 32.2 0.18", "Ga 13 (4 O) 4.00 -17.3 18.6 18.8 19.1 0.74", "O 93 (GaZn3, was Ga2Zn2) 4.00 2.60 -2.56 -2.50 -2.64 0.98"]}, "run_times": ["r²SCAN ground state, with core levels and field gradients, in VASP, 2 runs (162 atoms): 475 to 818 s each on 16 vCPUs (AMD EPYC).", "LAK ground state, with core levels and field gradients, in VASP (162 atoms): 604 s on 16 vCPUs (AMD EPYC).", "HSE06 ground state, with core levels and field gradients, in VASP (162 atoms): 2,694 s on 16 vCPUs (Intel Xeon)."]}